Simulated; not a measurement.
{"formula": "PbFe2(SeO3)4", "space_group": "P1", "property": "refractive index and optical absorption", "method": {"name": "r²SCAN+U by independent particles, moved to HSE06's gap, without excitons, local fields, phonons or spin–orbit coupling", "program": "dft", "known_error": "We have no test on magnets, and in our tests on 54 other crystals with direct gaps over 1.2 eV, it missed the refractive index measured below the gap by 3% on average."}, "notes": ["In a magnet one shift for all transitions is crude, and those within an ion's own shell, which colour many such crystals, are missing. If p, d or f levels of Pb form a band edge, spin–orbit coupling mixes them, which can brighten a weak or forbidden transition, though not one that parity forbids, and can shrink the spread between polarisations.", "The onsets share the error of HSE06's gap. In our tests on 44 magnetic insulators of 3d metals, HSE06 missed the measured gap, mostly an edge of absorption, by 0.7 eV on average, and was usually too wide.", "The remaining notes are on the crystal's structure and ground state.", "In our tests on oxides, the gap in r²SCAN with a U missed measured ones by 0.5 eV on average, and was about as often too wide as too narrow.", "r²SCAN+U can choose the wrong magnetic order, or give one to a crystal that really has none."], "values": {"refractive_index_at_long_wavelengths": 2.03, "electronic_permittivity": 4.1, "refractive_index_at_589_nm": 2.1, "refractive_index_at_589_nm_by_polarisation": {"at 21° from b": 2.02, "at 11° from c": 2.12, "at 11° from a": 2.15}, "birefringence_at_long_wavelengths": 0.124, "birefringence_at_589_nm": 0.137, "abbe_number": 18, "onset_of_direct_absorption_at_1_per_μm_eV": 3.32, "onset_above_band_gap_eV": 0.09, "onset_of_direct_absorption_at_10_per_μm_eV": 3.79, "direct_absorption_at_589_nm_per_μm": 0, "efficiency_of_an_ideal_solar_cell_0.5_μm_thick_by_direct_absorption_percent": 2.1}, "structure": {"cell": {"a": 5.252, "b": 6.793, "c": 7.711, "alpha": 94.08, "beta": 91.42, "gamma": 95.36}, "sites": [["Pb", "1a", -0.0318, 0.0023, 0.0056], ["Fe", "1a", 0.053, 0.9929, 0.4888], ["Fe", "1a", 0.5475, 0.4928, 0.9842], ["Se", "1a", 0.0377, 0.4423, 0.7304], ["Se", "1a", 0.0651, 0.5437, 0.2424], ["Se", "1a", 0.5349, 0.7897, 0.6592], ["Se", "1a", 0.5612, 0.1928, 0.3129], ["O", "1a", 0.0399, 0.7037, 0.417], ["O", "1a", 0.0621, 0.2828, 0.5543], ["O", "1a", 0.2061, 0.3423, 0.8929], ["O", "1a", 0.2655, 0.0672, 0.2793], ["O", "1a", 0.3579, 0.9826, 0.6422], ["O", "1a", 0.3768, 0.5958, 0.1938], ["O", "1a", 0.4909, 0.7483, 0.874], ["O", "1a", 0.6255, 0.2419, 0.1013], ["O", "1a", 0.7291, 0.3814, 0.7827], ["O", "1a", 0.7506, 0.0033, 0.3208], ["O", "1a", 0.834, 0.9153, 0.6874], ["O", "1a", 0.8966, 0.6455, 0.0795]], "relaxed_in": "r²SCAN+U (U = 2.5 eV on Fe)", "starting_structure": "a calculated one from the Materials Project"}, "ground_state": {"method": "r²SCAN+U", "program": "dft", "energy_above_hull_meV_per_atom": 0, "magnetic_order": "antiferromagnetic"}, "notes_on_the_results": {"notes": ["Every transition is moved up by 0.90 eV, which makes the least direct gap 3.25 eV, as in HSE06. The band gap in HSE06 is 3.23 eV, and without phonons nothing is absorbed between the two.", "The transition across r²SCAN+U's least direct gap is forbidden or nearly so: its Kane energy 2|p|²/m is under 0.01 eV. The first transition at that point whose mean Kane energy is 1 eV or more lies 2.57 eV higher.", "Some polarisation reaches 1 per μm at 3.30 eV, and at 3.44 eV all of them do, a spread of 0.14 eV. The first polarisation lies at 40° from a and the last at 43° from b, 88° apart.", "Up to 10 eV, the mean ε₂, smoothed by 0.1 eV, has peaks of 2.4 at 4.6 eV and 4.2 at 8.6 eV."]}, "run_times": {"this_property": ["HSE06 single point with band energies (38 atoms, 18 k-points, bands at 7 k-points, spin-polarised): 2.1 min on 32 vCPUs (Intel Xeon).", "r²SCAN+U single point with independent-particle optics (38 atoms, 80 k-points, 318 bands, k·p interpolation between the k-points, spin-polarised): 4.7 min on 16 vCPUs (AMD EPYC).", "r²SCAN+U single point with independent-particle optics (38 atoms, 80 k-points, 1 k-point for the optics, 75 empty bands, spin-polarised): 3.2 min on 16 vCPUs (AMD EPYC).", "Together these used 3.2 vCPU-hours."]}}